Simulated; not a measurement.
{"material": "amorphous SiO₂/largely crystalline HfO₂ with an oxide layer of 75% Ce and 25% Ta", "family": "dipole layers between amorphous silica and largely crystalline hafnia", "design": {"dopant": "Ce", "codopant": "Ta", "share": 25}, "added_cations_1e14_per_cm2": {"Ce": 5.44, "Ta": 1.81}, "method": "Learned potentials made this structure. NEP89 quenched the two films, and PET-MAD relaxed them, and then, with every mass set to 25 u, melted the middle of the stack at 5000 K, held it at 3200 K for 4.5 ps, cooled it to 1400 K in 9 ps and then to 100 K, and relaxed it. r²SCAN at 500 eV (PAW, Γ point, dipole correction) then relaxed it for up to 12 steps, towards 0.12 eV/Å. Atoms tagged 0 stayed where the potentials put them, and those tagged 2 moved as one body. The undoped stacks' and crystalline oxides' values were calculated beforehand in the DFT code, with the same PAW files. A threshold shift is the vacuum step of a blank, which is the same stack with a layer of HfO₂, less this stack's.", "check_against_measurements": "This method missed its check: for six elements, differences between mean shifts were 0.32 V off, where 0.25 was allowed and predicting no change gives 0.44. That supports a large change's direction, and not its size. The other quantities are unchecked. No measured shift was compared for Ce.", "limits": "There is no silicon channel, gate metal or fixed charge, and the layer was put at the interface by hand. The potentials have no explicit long-range electrostatics. PET-MAD's energies favour large dipoles more than r²SCAN's do, so it probably exaggerates differences between layers. The slab's free faces can set its gap. The melt's height is fixed by an assumed volume for each oxide, which the added thickness mostly repeats.", "note": "This is one small glass. Its step scatters from glass to glass by 0.6 to 1.2 V, depending on the layer, so only the mean of many is a prediction. A state's shares are as the DFT code divides it among the atoms, and another division would give other shares.", "zero_of_the_shifts": "The blank only adds HfO₂ to HfO₂, which should shift nothing, yet its vacuum step lies 0.26 ± 0.05 V from that of the stack with no layer, for an unknown cause. So the zero of these shifts is unsure by about that much, and those from the blank were mostly more negative than the measured ones.", "threshold_shift_of_all_cells_V": {"mean": -0.373, "standard_error": 0.055, "cells": 120, "mean_from_the_stack_with_no_layer": -0.098}, "r2SCAN": {"vacuum_step_hafnia_less_silica_eV": -1.206, "slab_gap_eV": 1.441, "highest_filled_state_shares": {"Si": 0.0, "O": 0.91, "Hf": 0.05, "Ce": 0.03, "Ta": 0.0}, "lowest_empty_state_shares": {"Si": 0.0, "O": 0.04, "Hf": 0.0, "Ce": 0.96, "Ta": 0.0}, "threshold_shift_V": -0.334, "largest_force_left_eV_per_angstrom": 0.074, "dopants": {"Ce": {"effective_coordination_number": 5.28, "oxygen_bond_angstrom": 2.242, "share_of_its_oxygens_on_Si": 0.52, "share_of_its_oxygens_on_Hf": 0.4}, "Ta": {"effective_coordination_number": 5.28, "oxygen_bond_angstrom": 1.924, "share_of_its_oxygens_on_Si": 0.55, "share_of_its_oxygens_on_Hf": 0.18}}, "Si_O_Si_bridges": 36, "oxygens_on_one_Si": 24, "O_O_bonds": 0}, "structure_from_the_learned_potentials": {"cell_angstrom": [10.5, 10.5, 30.0], "elements": "Si O Si O O O O Si Si Si O Si Si O O O O O Si O O O Si Si O O Si O O Si Si O Si O O O O O Si O O Si O O O O O Si Si O O O O Si Si O O O O O O Si Si O O O O Si O Si O O O Hf Hf O Hf Hf O Hf Hf O O O O O O O O O Hf Hf Hf O O O O O O O Hf Hf Hf Hf O O O O Hf O O O Hf O O Hf O O O O O Hf O O O O O Hf O O O O Hf O Hf Hf Hf Hf O O O O O Hf O Ce Ce O O Ce O Ce Ce Ta O O Ce O O O O Ta O O O O O O O", "tags": "1111100100001101100111010101011000010011100001010010110000011100101110112221112112112111112221111212111212121111121222121121221211121111121112211111111111111111111111111", "positions_angstrom": [[6.785, 5.23, 9.69], [0.228, 0.573, 12.599], [0.808, 3.898, 10.734], [10.417, 2.534, 10.881], [7.163, 0.838, 9.653], [4.228, 0.771, 6.141], [3.615, 0.023, 8.495], [10.412, 6.75, 10.278], [8.544, 1.323, 6.256], [1.654, 8.799, 6.761], [7.317, 7.693, 6.238], [6.32, 3.353, 6.293], [6.862, 5.712, 12.901], [7.507, 1.642, 14.585], [10.498, 6.438, 8.682], [7.035, 5.834, 11.195], [9.081, 7.585, 10.688], [3.289, 8.769, 6.592], [4.272, 9.977, 7.11], [5.228, 5.074, 9.366], [3.016, 6.787, 13.173], [6.088, 6.277, 15.559], [1.027, 1.058, 5.972], [6.49, 2.331, 9.305], [3.034, 5.487, 8.158], [5.054, 2.212, 10.024], [7.544, 6.204, 6.88], [7.244, 3.172, 17.512], [8.376, 9.32, 8.121], [9.521, 9.061, 16.911], [6.697, 0.745, 13.493], [3.107, 3.1, 7.267], [0.102, 6.146, 7.102], [7.594, 2.522, 5.708], [7.888, 10.376, 5.841], [5.432, 10.482, 14.168], [9.104, 5.886, 6.573], [1.35, 9.315, 8.302], [0.635, 1.947, 16.293], [9.596, 0.056, 10.216], [10.388, 5.227, 10.886], [2.081, 4.222, 7.802], [1.308, 1.248, 7.577], [0.946, 4.78, 6.795], [2.177, 1.953, 5.194], [7.943, 10.266, 13.007], [8.712, 1.345, 7.901], [4.818, 2.122, 11.618], [7.343, 9.203, 6.841], [6.665, 4.953, 6.3], [9.931, 4.752, 16.858], [1.139, 9.95, 5.714], [6.226, 1.585, 12.213], [3.936, 6.029, 9.362], [8.544, 0.18, 9.025], [5.803, 9.532, 7.233], [6.145, 2.661, 7.771], [0.892, 7.412, 6.452], [7.179, 6.339, 8.459], [2.997, 9.181, 13.296], [1.448, 3.766, 9.233], [0.224, 0.952, 11.04], [2.012, 0.276, 8.689], [4.918, 3.121, 5.456], [1.877, 3.948, 11.957], [10.025, 1.533, 5.612], [1.62, 0.598, 10.218], [3.271, 3.453, 15.753], [7.358, 3.688, 9.716], [3.613, 2.255, 5.967], [3.089, 4.406, 14.476], [7.684, 4.633, 13.732], [2.08, 9.619, 22.957], [9.086, 7.948, 24.088], [0.347, 5.511, 22.479], [0.465, 6.252, 20.61], [9.122, 2.589, 21.736], [3.72, 3.1, 18.981], [9.096, 4.522, 22.985], [2.326, 8.633, 17.072], [5.545, 7.888, 20.365], [7.337, 6.703, 24.215], [7.294, 3.608, 21.303], [7.216, 1.085, 21.695], [5.584, 1.555, 23.662], [7.122, 0.501, 17.672], [7.473, 8.917, 20.357], [2.224, 4.514, 18.869], [3.408, 9.851, 15.919], [3.748, 8.904, 20.831], [3.827, 0.22, 23.495], [7.328, 0.219, 23.506], [5.584, 7.956, 24.081], [2.168, 9.726, 18.902], [5.381, 7.205, 18.458], [5.296, 8.447, 11.947], [9.211, 4.138, 19.59], [3.839, 9.142, 24.798], [0.499, 8.528, 16.522], [9.087, 1.552, 23.678], [0.289, 0.428, 19.514], [9.445, 0.779, 14.286], [3.784, 0.227, 19.795], [3.847, 5.514, 22.478], [5.44, 9.748, 19.26], [2.086, 1.556, 23.66], [3.808, 3.575, 21.298], [2.075, 7.049, 22.281], [7.215, 4.369, 19.154], [3.879, 1.044, 21.703], [9.645, 6.892, 18.639], [0.421, 1.394, 17.776], [2.056, 2.592, 21.897], [5.597, 4.528, 22.975], [0.986, 0.788, 15.178], [0.326, 0.218, 23.505], [5.577, 7.048, 22.275], [3.836, 6.701, 24.218], [5.797, 8.809, 16.186], [0.332, 9.138, 24.806], [9.47, 9.614, 18.468], [7.193, 0.371, 19.63], [7.326, 9.14, 24.806], [2.091, 7.129, 18.557], [2.096, 4.526, 22.976], [0.337, 6.697, 24.224], [5.14, 4.524, 19.17], [7.352, 5.512, 22.477], [0.368, 3.573, 21.5], [3.817, 6.395, 20.463], [5.249, 5.793, 13.151], [5.585, 9.62, 22.946], [3.724, 5.918, 18.221], [0.295, 8.989, 20.596], [0.119, 5.17, 18.69], [9.183, 7.76, 20.277], [5.582, 2.577, 21.891], [2.083, 7.951, 24.086], [9.147, 10.135, 15.769], [7.273, 6.225, 20.51], [0.406, 1.061, 21.636], [9.089, 7.044, 22.28], [9.08, 9.615, 22.96], [2.027, 7.874, 20.418], [4.127, 7.627, 9.357], [3.14, 8.206, 11.257], [8.178, 4.102, 15.907], [3.293, 5.838, 10.85], [4.638, 3.624, 12.139], [7.4, 8.471, 11.583], [7.347, 7.251, 13.274], [2.916, 0.565, 13.999], [5.472, 0.536, 16.491], [3.389, 4.959, 12.67], [2.241, 1.809, 19.931], [3.99, 4.154, 17.028], [4.653, 7.792, 14.385], [5.521, 1.858, 19.926], [9.022, 1.367, 19.972], [3.958, 1.335, 17.994], [1.163, 7.635, 10.803], [6.691, 7.276, 16.939], [1.803, 3.048, 16.308], [7.461, 5.684, 17.733], [9.793, 2.455, 15.483], [4.077, 2.124, 15.271], [3.605, 1.178, 12.054], [8.4, 7.936, 16.626], [3.458, 7.066, 16.444]]}, "structure_after_r2SCAN": {"cell_angstrom": [10.5, 10.5, 30.0], "elements": "Si O Si O O O O Si Si Si O Si Si O O O O O Si O O O Si Si O O Si O O Si Si O Si O O O O O Si O O Si O O O O O Si Si O O O O Si Si O O O O O O Si Si O O O O Si O Si O O O Hf Hf O Hf Hf O Hf Hf O O O O O O O O O Hf Hf Hf O O O O O O O Hf Hf Hf Hf O O O O Hf O O O Hf O O Hf O O O O O Hf O O O O O Hf O O O O Hf O Hf Hf Hf Hf O O O O O Hf O Ce Ce O O Ce O Ce Ce Ta O O Ce O O O O Ta O O O O O O O", "tags": "1111100100001101100111010101011000010011100001010010110000011100101110112221112112112111112221111212111212121111121222121121221211121111121112211111111111111111111111111", "positions_angstrom": [[6.795, 5.198, 9.66], [0.254, 0.532, 12.573], [0.805, 3.895, 10.724], [10.419, 2.53, 10.893], [7.16, 0.822, 9.649], [4.228, 0.771, 6.141], [3.615, 0.023, 8.495], [10.415, 6.732, 10.271], [8.544, 1.323, 6.256], [1.654, 8.799, 6.761], [7.317, 7.693, 6.238], [6.32, 3.353, 6.293], [6.856, 5.688, 12.857], [7.444, 1.462, 14.596], [10.498, 6.438, 8.682], [7.028, 5.818, 11.152], [9.078, 7.569, 10.641], [3.289, 8.769, 6.592], [4.272, 9.977, 7.11], [5.243, 5.023, 9.32], [3.006, 6.785, 13.175], [6.091, 6.191, 15.431], [1.027, 1.058, 5.972], [6.489, 2.317, 9.3], [3.034, 5.487, 8.158], [5.051, 2.188, 10.013], [7.544, 6.204, 6.88], [7.223, 2.982, 17.376], [8.376, 9.32, 8.121], [9.564, 8.836, 16.77], [6.676, 0.635, 13.42], [3.107, 3.1, 7.267], [0.102, 6.146, 7.102], [7.594, 2.522, 5.708], [7.888, 10.376, 5.841], [5.457, 10.295, 14.08], [9.104, 5.886, 6.573], [1.35, 9.315, 8.302], [0.622, 1.787, 16.195], [9.612, 0.065, 10.197], [10.373, 5.215, 10.885], [2.081, 4.222, 7.802], [1.308, 1.248, 7.577], [0.946, 4.78, 6.795], [2.177, 1.953, 5.194], [7.938, 10.217, 12.877], [8.712, 1.345, 7.901], [4.803, 2.139, 11.609], [7.343, 9.203, 6.841], [6.665, 4.953, 6.3], [10.013, 4.5, 16.77], [1.139, 9.95, 5.714], [6.191, 1.554, 12.211], [3.982, 6.017, 9.323], [8.544, 0.18, 9.025], [5.803, 9.532, 7.233], [6.145, 2.661, 7.771], [0.892, 7.412, 6.452], [7.179, 6.339, 8.459], [2.995, 9.189, 13.112], [1.445, 3.759, 9.229], [0.234, 0.951, 11.024], [2.012, 0.276, 8.689], [4.918, 3.121, 5.456], [1.892, 3.961, 11.928], [10.025, 1.533, 5.612], [1.632, 0.599, 10.217], [3.343, 3.307, 15.613], [7.376, 3.661, 9.71], [3.613, 2.255, 5.967], [3.158, 4.34, 14.409], [7.64, 4.552, 13.646], [2.105, 9.327, 22.847], [9.111, 7.656, 23.977], [0.372, 5.219, 22.369], [0.498, 5.996, 20.509], [9.148, 2.311, 21.638], [3.739, 2.86, 18.87], [9.12, 4.23, 22.875], [2.335, 8.44, 16.969], [5.607, 7.633, 20.273], [7.361, 6.411, 24.105], [7.314, 3.325, 21.185], [7.239, 0.806, 21.595], [5.609, 1.264, 23.552], [7.216, 0.344, 17.625], [7.552, 8.643, 20.239], [2.246, 4.278, 18.75], [3.415, 9.61, 15.737], [3.779, 8.661, 20.709], [3.852, -0.072, 23.384], [7.353, -0.072, 23.396], [5.608, 7.664, 23.971], [2.215, 9.539, 18.744], [5.416, 6.971, 18.375], [5.297, 8.417, 11.9], [9.214, 3.904, 19.474], [3.863, 8.85, 24.687], [0.534, 8.304, 16.343], [9.111, 1.26, 23.568], [0.348, 0.223, 19.386], [9.422, 0.609, 14.223], [3.85, -0.017, 19.682], [3.872, 5.222, 22.368], [5.516, 9.497, 19.196], [2.11, 1.264, 23.55], [3.833, 3.311, 21.202], [2.1, 6.757, 22.171], [7.226, 4.16, 19.039], [3.894, 0.77, 21.602], [9.681, 6.646, 18.541], [0.44, 1.331, 17.711], [2.083, 2.307, 21.802], [5.622, 4.236, 22.864], [0.921, 0.542, 15.158], [0.35, -0.074, 23.394], [5.602, 6.756, 22.165], [3.861, 6.409, 24.108], [5.84, 8.708, 16.198], [0.357, 8.846, 24.696], [9.586, 9.416, 18.308], [7.245, 0.108, 19.568], [7.351, 8.849, 24.696], [2.128, 6.92, 18.45], [2.12, 4.234, 22.866], [0.362, 6.405, 24.114], [5.155, 4.275, 19.076], [7.376, 5.22, 22.367], [0.394, 3.296, 21.381], [3.837, 6.141, 20.349], [5.243, 5.837, 13.068], [5.61, 9.329, 22.835], [3.753, 5.703, 18.135], [0.359, 8.747, 20.477], [0.148, 4.913, 18.606], [9.268, 7.501, 20.191], [5.601, 2.301, 21.793], [2.107, 7.659, 23.976], [9.106, 9.906, 15.649], [7.265, 5.949, 20.404], [0.451, 0.788, 21.529], [9.114, 6.753, 22.169], [9.105, 9.323, 22.85], [2.078, 7.62, 20.334], [4.217, 7.606, 9.29], [3.15, 8.218, 11.157], [8.203, 3.972, 15.814], [3.332, 5.862, 10.809], [4.686, 3.66, 12.09], [7.351, 8.396, 11.495], [7.4, 7.208, 13.21], [2.856, 0.507, 13.97], [5.627, 0.448, 16.384], [3.409, 4.974, 12.622], [2.292, 1.554, 19.821], [4.005, 3.962, 16.932], [4.618, 7.8, 14.359], [5.52, 1.584, 19.831], [9.066, 1.112, 19.886], [4.029, 1.113, 17.848], [1.16, 7.613, 10.791], [6.706, 7.108, 16.845], [1.864, 2.797, 16.039], [7.47, 5.478, 17.599], [9.784, 2.289, 15.371], [4.199, 2.015, 15.119], [3.558, 1.25, 12.07], [8.443, 7.702, 16.524], [3.524, 6.916, 16.354]]}, "run_times": ["melt and quench of 2 cells with the learned potential PET-MAD, 64 runs (169 atoms): 2,068 to 5,326 s each on 4 vCPUs (AMD EPYC, Intel Xeon).", "r²SCAN relaxation, 127 runs (169 atoms): 461 to 5,617 s each on 16 vCPUs (AMD EPYC, Intel Xeon).", "HSE06 single point, 4 runs (169 atoms): 771 to 1,297 s each on 16 vCPUs (AMD EPYC, Intel Xeon)."]}